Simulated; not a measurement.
{"formula": "TlDySe2", "space_group": "R-3m", "property": "point defect", "of": {"defect": "Zr on Dy's site"}, "method": {"name": "r²SCAN+rVV10 supercell at one k-point, searched from several starting structures in PBEsol, corrected for its size, and set against HSE06's band edges", "program": "VASP 6.6.1, with our DFT code for the band edges and the permittivity, and pydefect 0.10.1 for the correction"}, "notes": ["Charges from +1 to −3 were calculated, in a supercell of 48 atoms whose images lie 11.5 Å apart. There, at one mean-value k-point, away from Γ, VASP relaxed 20 defect structures with PBEsol, and then, with r²SCAN+rVV10, the best at each charge that the defect held. A relaxation stops, often at its first step in the second functional, once it is predicted to gain under 4 meV more in the first or 8 meV in the second, and that gain is counted. One that runs out of steps may have up to 50 meV left. The size correction (after Kumagai and Oba) uses a static permittivity of 19 to 25 by axis.", "Where Zr has a partly filled d or f shell, its levels are less sure, since r²SCAN misplaces such a shell.", "The remaining notes are on the crystal's structure and ground state.", "Dy is calculated as trivalent, with its 4f electrons held in the core, so their moment and levels are left out. Its PAW file is pslibrary's, regenerated with an added f projector that was set by agreement with VASP.", "The gap in r²SCAN+rVV10 is typically 20 to 30% too narrow, by our tests.", "The ground state's values with spin–orbit coupling are our DFT code's without it, plus the changes that VASP finds in r²SCAN, since our DFT code can't add it with our PAW files that hold 4f electrons in the core."], "caution": "Some of these results are doubtful; see the notes after them.", "structure": {"cell": {"a": 4.127, "c": 23.085}, "sites": [["Tl", "3a", 0, 0, 0], ["Dy", "3b", 0, 0, 0.5], ["Se", "6c", 0, 0, 0.2353]], "relaxed_in": "r²SCAN+rVV10", "starting_structure": "a calculated one from the Materials Project"}, "values": {"host_band_gap_eV": 1.7, "stable_charges": [1, 0, -1], "transition_levels": [{"charges": "+1/0", "above_valence_band_eV": 0.99, "below_conduction_band_eV": 0.71, "kind": "electron localised at the defect"}, {"charges": "0/-1", "above_valence_band_eV": null, "below_conduction_band_eV": null}], "formation_energy_with_fermi_level_at_valence_band_top_eV": {"+1": -0.41, "0": 0.58, "-1": 1.98, "-2": 3.9, "-3": 6.34}, "formation_energy_with_fermi_level_in_mid_gap_eV": 0.44, "growth_for_these_energies": {"favours_the_defect": "most", "chemical_potentials_from_elements_at_0_K_eV": {"Zr": -1.5, "Dy": -3.07}, "in_equilibrium_with": ["solid TlZrSe₂ from Alexandria"]}, "unpaired_electrons_outside_4f_shells": {"+1": 0, "0": 1, "-1": 2}, "capture_of_a_carrier": {"charge_before": 0, "captures": "hole", "zero_phonon_line_eV": 0.99, "relaxation_energy_eV": 0.24, "mean_phonon_energy_meV": 20, "huang_rhys_factor": 12.0, "classical_barrier_to_nonradiative_capture_eV": 0.58, "emission_peak_if_radiative_eV": 0.75, "emission_width_at_300_K_eV": 0.27}}, "ground_state": {"method": "r²SCAN+rVV10", "program": "our DFT code", "energy_above_hull_meV_per_atom": 0, "magnetic_order_without_4f_moments": "none"}, "notes_on_the_results": {"notes": ["Aligned by the mean electrostatic potential, HSE06's valence-band top lies 0.10 eV below r²SCAN+rVV10's, and its conduction-band bottom 0.16 eV above r²SCAN+rVV10's, whose gap is 1.44 eV with the supercell's settings. These values leave out spin–orbit coupling, which narrows the ground state's gap by 0.09 eV. The 4f electrons of Dy are held in the core, so any band edge, level or trapping that they would bring is left out. Unless it is said below, a deep level stays put while those edges move, so its depth changes by that edge's shift.", "At the level (+1/0) the electron is localised on a single Zr (one with 6 Se neighbours). Its energy is taken from the orbital that it fills, in the distorted cell with that orbital empty, since r²SCAN would spread it out, and moves with the conduction-band bottom from r²SCAN to HSE06. The level (0/−1) isn't settled, since if the localised electron comes out too deep, it comes out too near the conduction band. The crossing (+1/−1) doesn't depend on that, and lies 1.19 eV above the valence-band top.", "At a charge of +1, it has 6 Se at 2.73 Å, where Dy had 6 Se at 2.86 Å. At a charge of −1, with two unpaired electrons and 62% of the atoms' spin on one Zr, it has 6 Se at 2.81 to 2.83 Å, where Dy had 6 Se at 2.86 Å. At a charge of 0 the defect has the localised electron. 63% of its orbital is on one Zr. The Zr's 6 bonds to Se, of 2.73 Å, lengthen by between 0.03 and 0.06 Å.", "At a charge of 0 the defect can capture a hole from the valence-band top, which frees 0.99 eV. The atoms then move, by 1.9 amu^½ Å in mass-weighted distance, and give 0.24 eV to phonons, so the emission peaks at 0.75 eV. Of that relaxation, 0.14 eV is the correction for the cell's size, mostly for the ions' polarisation beyond it. The motion and its forces are only those within the cell. By the forces that set off that motion, the phonons' mean energy is 20 meV, and so the Huang–Rhys factor is 12. That makes the band 0.16 eV wide at half its height in the cold, and 0.27 eV at 300 K. The two states' parabolas cross 0.58 eV up, which is the classical barrier to capture without light. Any error in HSE06's gap passes into these energies. Stiff modes rule the phonons' mean energy, so the Huang–Rhys factor is a lower bound. In our tests in GaN, this method's emission peaks were 0.15 to 0.9 eV too low.", "These numbers aren't settled, and are only for information. Counted from the valence-band top, the runs put the level (0/−1) at 1.40 eV.", "With the Fermi level less than 0.41 eV above the valence-band top its energy is below zero, so it would form until it had pushed the Fermi level back.", "At a charge of −2 and −3, where it isn't stable, the last carriers may be the band's own, which only so small a cell holds near the defect. The charge 0 is stable by only 0.21 eV, which is within this method's error, so it may not be stable at all. Each charge's spin was chosen at a k-point that splits degenerate levels, and in PBEsol unless another came close there, so a higher one may be the true one. Only the nearest neighbours are listed, so longer bonds may be left out."], "on_the_method": {"known_error": "Twenty donors' levels were 0.15 eV from measured ones on average, but the seven deeper than 0.1 eV were 0.4 off and the worst 1.4; formation energies were 0.5 eV off for Schottky and Frenkel pairs, nearly all in halides, and a like calculation of neutral oxygen vacancies was 0.8 eV off."}}, "run_times": {"this_property": ["Our DFT code, r²SCAN single point, 2 runs (4 atoms): 5 s (100 k-points) and 6 s (392 k-points) on 4 vCPUs (AMD EPYC).", "Our DFT code, r²SCAN single point with band energies, 4 runs (4 atoms): from 5 s (100 k-points, bands at 26 k-points) to 7 s (196 k-points, bands at 4 k-points) on 4 vCPUs, summing to 23 s.", "Our DFT code, HSE06 single point with band energies (4 atoms, 196 k-points, bands at 3 k-points): 51 s on 16 vCPUs (Intel Xeon).", "Our DFT code, r²SCAN DFPT Γ-point phonons, permittivity and Born charges with their ground state (4 atoms, 196 k-points, 256-point k-mesh for the field's response in a reduced basis, 2,376-point k-mesh for the sum of the electric susceptibility): 2.6 min on 16 vCPUs (Intel Xeon).", "pydefect, finite-size charge corrections, 29 runs: 2 to 4 s each on 4 vCPUs, summing to 68 s.", "Its runs, timed or not, include those on the perfect crystal, and any on an element, but not those behind its hull of competing phases."]}}